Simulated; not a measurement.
{"formula": "SrMn2PN2", "space_group": "P2_1", "property": "band gap", "method": {"name": "HSE06, without phonons or spin–orbit coupling", "program": "dft", "known_error": "In our tests on 44 magnetic insulators of 3d metals, HSE06 missed the measured gap, mostly an edge of absorption, by 0.7 eV on average, and was usually too wide."}, "notes": ["The least direct gap is taken within one spin.", "HSE06's band edges were sought on its k-mesh, at points where the ground state's bands lie at or near their edges, and where its own levels pointed to a narrower gap. So a place that symmetry doesn't fix is usually taken from those bands, and is only rough.", "HSE06 can hold up moments and open a false gap in a compound that is really a metal, as many with one d electron or a mixed valence are.", "Coordinates of k are in the reciprocal axes of the conventional cell.", "The remaining notes are on the crystal's structure and ground state.", "r²SCAN can give a metal moments that are too large, or that the real one lacks, and can choose the wrong order."], "caution": "Some of these results are doubtful; see the notes after them.", "values": {"band_gap_eV": 0.42, "gap_type": "indirect", "valence_top_at": "near k = (0.23, 0.5, 0.36)", "conduction_bottom_at": "Γ", "least_direct_gap_eV": 0.77, "least_direct_gap_at": "near k = (0.01, 0.5, 0.18)"}, "structure": {"cell": {"a": 6.276, "b": 5, "c": 7.418, "beta": 114.24}, "sites": [["Sr", "2a", 0.1764, 0, 0.3529], ["Mn", "2a", 0.3978, 0.4732, 0.8059], ["Mn", "2a", 0.4022, 0.9732, 0.8189], ["P", "2a", 0.2751, 0.7213, 0.0097], ["N", "2a", 0.1945, 0.2092, 0.6836], ["N", "2a", 0.4615, 0.7397, 0.672]], "relaxed_in": "r²SCAN", "starting_structure": "a calculated one from the Alexandria database"}, "ground_state": {"method": "r²SCAN", "program": "dft", "energy_above_hull_meV_per_atom": 269, "band_gap_eV": 0.0, "magnetic_order": "ferrimagnetic"}, "notes_on_the_results": {"notes": ["Both edges belong to the majority spin.", "HSE06's state is the lower of two that were found with the d or f orbitals filled differently, by 5 meV per atom.", "The moments change markedly in HSE06: one on Mn is 1.32 μB, against 0.30 μB in r²SCAN.", "The remaining notes are on the crystal's structure and ground state.", "The crystal's relaxation moved far from the starting structure.", "The crystal's relaxation began in space group P2_1/m with 12 atoms in the primitive cell, and didn't keep that symmetry.", "Without a U, r²SCAN may turn an insulating nitride with moments into a metal: in our tests HSE06 opened a gap of over 0.3 eV in 12 of 40 such metals."]}, "run_times": {"this_property": ["HSE06 single point with band energies, 4 runs (12 atoms, 72 k-points, spin-polarised): from 61 s (bands at 9 k-points) to 93 s (bands at 14 k-points) on 16 vCPUs (AMD EPYC), summing to 5.3 min.", "PBEsol+U single point, 6 runs (12 atoms, 18 k-points, spin-polarised): 9 to 14 s each on 4 vCPUs, summing to 71 s.", "PBEsol+U search for the lowest filling of the orbitals (12 atoms, 18 k-points, spin-polarised, light settings): 70 s on 4 vCPUs (Intel Xeon).", "Together these used 94 vCPU-minutes."]}}